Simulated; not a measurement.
{"formula": "Mg2Hf2Ir3", "space_group": "R-3m", "property": "Bader charges", "method": {"name": "r²SCAN, with Bader's analysis of the density", "program": "our DFT code", "known_error": "In our tests on over 100 crystals, our DFT code's and VASP's mean charges of an element differed by 0.01 e in the median, and by about 0.3 e at most, in perchlorates, where our DFT code's match a calculation with all the electrons."}, "notes": ["Sites are numbered by element in the order of the structure's list, and are given only where an element's atoms differ by 0.05 e or more.", "A Bader charge is not an oxidation state: in a salt it's usually smaller, and in an alloy it also counts how the atoms share the space.", "Our own script averages the atoms' charges, and gives any maximum of the density on a bond between two like atoms of a non-metal or metalloid to those atoms.", "Electrons between the atoms, as in an electride, count as an atom's unless the density has a maximum there.", "The values leave out spin–orbit coupling."], "values": {"mean_charges_e": {"Mg": 1.54, "Hf": 1.72, "Ir": -2.18}, "charges_of_unlike_sites_e": {"Ir1": -1.48, "Ir2": -2.53}, "mean_basin_volumes_Å3": {"Mg": 6.5, "Hf": 13.4, "Ir": 29.3}}, "structure": {"cell": {"a": 4.545, "c": 21.415}, "sites": [["Mg", "6c", 0, 0, 0.1312], ["Hf", "6c", 0, 0, 0.3826], ["Ir", "3a", 0, 0, 0], ["Ir", "6c", 0, 0, 0.2575]], "relaxed_in": "r²SCAN", "starting_structure": "a calculated one from the Alexandria database"}, "ground_state": {"method": "r²SCAN", "program": "our DFT code", "energy_above_hull_meV_per_atom": 63, "magnetic_order": "none"}, "run_times": {"this_property": ["Our DFT code, r²SCAN single point with Bader charges (7 atoms, 864 k-points): 25 s on 4 vCPUs (AMD EPYC)."]}}